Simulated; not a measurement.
{"material": "amorphous SiO₂/largely crystalline HfO₂ with an oxide layer of 75% Al and 25% Sc", "family": "dipole layers between amorphous silica and largely crystalline hafnia", "design": {"dopant": "Sc", "codopant": "Al", "share": 75}, "added_cations_1e14_per_cm2": {"Al": 5.44, "Sc": 1.81}, "method": "Learned potentials made this structure. NEP89 quenched the two films, and PET-MAD relaxed them, and then, with every mass set to 25 u, melted the middle of the stack at 5000 K, held it at 3200 K for 4.5 ps, cooled it to 1400 K in 9 ps and then to 100 K, and relaxed it. r²SCAN at 500 eV (PAW, Γ point, dipole correction) then relaxed it for up to 12 steps, towards 0.12 eV/Å. Atoms tagged 0 stayed where the potentials put them, and those tagged 2 moved as one body. The undoped stacks' and crystalline oxides' values were calculated beforehand in the DFT code, with the same PAW files. A threshold shift is the vacuum step of a blank, which is the same stack with a layer of HfO₂, less this stack's.", "check_against_measurements": "This method missed its check: for six elements, differences between mean shifts were 0.32 V off, where 0.25 was allowed and predicting no change gives 0.44. That supports a large change's direction, and not its size. The other quantities are unchecked. Measured with Al alone, in other stacks: +40 mV for each 10¹⁴/cm² (Suarez-Segovia et al., IEEE Electron Device Letters), and +0.12 V for 0.56 nm of its oxide (Zheng et al., IEEE Transactions on Electron Devices, 2022). Measured with Sc alone, in other stacks: −0.05 V for a whole film of its oxide, with fixed charge taken out (Adachi et al., ECS Transactions 11(4), 157, 2007).", "limits": "There is no silicon channel, gate metal or fixed charge, and the layer was put at the interface by hand. The potentials have no explicit long-range electrostatics. PET-MAD's energies favour large dipoles more than r²SCAN's do, so it probably exaggerates differences between layers. The slab's free faces can set its gap. The melt's height is fixed by an assumed volume for each oxide, which the added thickness mostly repeats.", "note": "This is one small glass. Its step scatters from glass to glass by 0.6 to 1.2 V, depending on the layer, so only the mean of many is a prediction. A state's shares are as the DFT code divides it among the atoms, and another division would give other shares.", "zero_of_the_shifts": "The blank only adds HfO₂ to HfO₂, which should shift nothing, yet its vacuum step lies 0.26 ± 0.05 V from that of the stack with no layer, for an unknown cause. So the zero of these shifts is unsure by about that much, and those from the blank were mostly more negative than the measured ones.", "threshold_shift_of_all_cells_V": {"mean": 0.098, "standard_error": 0.076, "cells": 128, "mean_from_the_stack_with_no_layer": 0.363}, "r2SCAN": {"vacuum_step_hafnia_less_silica_eV": -1.685, "slab_gap_eV": 4.051, "highest_filled_state_shares": {"O": 0.95, "Si": 0.0, "Hf": 0.05, "Al": 0.0, "Sc": 0.0}, "lowest_empty_state_shares": {"O": 0.43, "Si": 0.0, "Hf": 0.56, "Al": 0.01, "Sc": 0.01}, "threshold_shift_V": 0.395, "largest_force_left_eV_per_angstrom": 0.245, "dopants": {"Al": {"effective_coordination_number": 3.92, "oxygen_bond_angstrom": 1.76, "share_of_its_oxygens_on_Si": 0.38, "share_of_its_oxygens_on_Hf": 0.62}, "Sc": {"effective_coordination_number": 4.72, "oxygen_bond_angstrom": 2.044, "share_of_its_oxygens_on_Si": 0.2, "share_of_its_oxygens_on_Hf": 0.7}}, "Si_O_Si_bridges": 43, "oxygens_on_one_Si": 10, "O_O_bonds": 0}, "structure_from_the_learned_potentials": {"cell_angstrom": [10.5, 10.5, 29.0], "elements": "O Si O Si O O O Si Si Si Si O O O O O O O Si O O O O O O O O Si Si O O O Si Si Si Si O O O O O Si O Si Si O O Si O O O Si Si Si O O Si O O O O O O O O O O Si Si O O Si O O O Hf Hf O O O O Hf Hf O O Hf O O O Hf Hf O Hf O O O O O O Hf Hf Hf O Hf Hf O O O O O O O O O Hf Hf Hf O O O O Hf Hf O O O Hf O O Hf O Hf Hf O Hf O O O O Hf O O O O Al Al Sc O Al O O O O O Al Al O O O O Al O O Sc", "tags": "00011100100010000111001100100010110000110000111000011111110011111011111012211122112222122111112111222211121111111112222122222211112121212212222211111111111111111111", "positions_angstrom": [[5.39, 8.342, 6.016], [2.246, 3.444, 6.1], [2.34, 6.485, 8.084], [3.593, 8.965, 11.055], [8.896, 5.524, 10.618], [7.281, 10.426, 15.154], [1.194, 2.421, 5.382], [0.856, 8.887, 6.598], [7.732, 4.504, 10.23], [4.861, 2.137, 6.714], [2.404, 6.354, 6.454], [0.125, 1.775, 7.707], [9.771, 9.106, 10.383], [1.341, 10.381, 6.16], [5.27, 7.155, 8.331], [6.27, 3.005, 6.726], [5.158, 4.375, 8.574], [4.048, 3.744, 10.705], [1.984, 1.027, 11.188], [2.236, 6.543, 13.834], [3.773, 2.955, 5.807], [7.704, 4.504, 8.61], [7.451, 1.51, 12.795], [0.312, 3.549, 14.256], [3.962, 6.274, 6.086], [1.108, 8.76, 8.196], [2.575, 8.091, 10.176], [6.443, 4.4, 7.579], [5.823, 9.786, 6.629], [7.312, 9.922, 6.04], [7.776, 0.312, 10.546], [1.628, 7.661, 5.86], [3.584, 5.666, 13.821], [5.072, 4.588, 11.693], [0.986, 2.712, 8.687], [5.941, 8.342, 9.187], [6.418, 5.698, 6.587], [5.719, 9.681, 8.258], [3.243, 0.041, 10.884], [9.051, 9.587, 12.904], [4.353, 1.982, 8.265], [0.433, 1.247, 6.204], [5.031, 0.62, 6.156], [8.786, 10.09, 6.593], [10.28, 9.389, 11.896], [5.098, 8.605, 10.565], [3.314, 8.628, 12.632], [1.553, 7.498, 9.097], [9.752, 8.802, 6.33], [9.444, 0.815, 5.741], [1.853, 4.984, 5.764], [9.919, 4.636, 13.36], [10.445, 5.123, 10.432], [1.985, 8.073, 13.394], [0.718, 0.209, 11.798], [2.322, 2.144, 12.256], [7.29, 1.727, 11.153], [5.901, 2.103, 10.35], [0.121, 3.906, 9.334], [8.699, 10.322, 8.208], [7.512, 8.308, 9.512], [6.359, 5.098, 10.837], [4.235, 5.821, 12.337], [0.589, 6.497, 9.903], [1.628, 1.761, 9.799], [2.088, 3.343, 7.698], [0.347, 4.678, 11.973], [8.441, 9.652, 9.65], [4.823, 3.0, 9.468], [8.181, 3.017, 10.729], [5.667, 3.77, 12.926], [5.295, 6.881, 6.729], [5.808, 0.595, 19.926], [7.749, 0.613, 23.614], [7.421, 9.363, 21.801], [2.279, 7.534, 18.493], [3.914, 2.694, 15.644], [9.048, 0.536, 19.073], [10.19, 0.618, 23.563], [4.892, 9.369, 21.604], [1.184, 0.668, 17.059], [2.095, 4.143, 18.395], [1.058, 4.113, 22.089], [2.498, 4.111, 23.616], [4.939, 7.617, 23.563], [8.895, 5.863, 23.189], [8.756, 3.989, 19.286], [7.749, 4.113, 23.618], [2.172, 2.363, 21.802], [9.947, 2.297, 19.478], [6.574, 1.262, 16.601], [2.149, 1.997, 15.067], [7.712, 4.106, 17.47], [4.306, 7.595, 18.196], [2.499, 0.612, 23.616], [7.226, 4.902, 15.434], [4.525, 6.051, 15.046], [0.951, 0.647, 19.885], [7.421, 2.364, 21.802], [3.643, 5.862, 23.19], [3.644, 9.361, 23.189], [6.308, 4.114, 22.091], [6.884, 7.467, 15.757], [9.93, 5.836, 19.294], [10.039, 9.306, 19.471], [2.171, 9.363, 21.801], [9.009, 5.675, 17.41], [6.048, 5.433, 17.65], [9.038, 7.622, 19.404], [0.786, 4.118, 20.017], [6.498, 2.578, 18.139], [1.08, 7.662, 20.037], [5.766, 4.134, 20.003], [0.7, 8.163, 12.42], [5.128, 5.993, 19.389], [1.058, 0.613, 22.09], [8.895, 2.363, 23.191], [10.19, 4.118, 23.56], [10.144, 2.37, 21.605], [6.103, 7.67, 19.977], [7.75, 7.613, 23.615], [1.059, 7.613, 22.088], [8.894, 9.363, 23.19], [2.499, 7.611, 23.614], [10.143, 9.372, 21.604], [10.142, 5.872, 21.604], [5.203, 9.287, 19.124], [5.972, 2.579, 15.178], [8.454, 2.517, 16.47], [0.377, 9.674, 15.968], [2.171, 5.861, 21.801], [5.001, 2.343, 19.476], [6.308, 7.613, 22.09], [3.029, 2.246, 18.991], [6.308, 0.612, 22.089], [1.061, 5.935, 17.968], [7.421, 5.862, 21.803], [10.19, 7.618, 23.56], [0.449, 2.988, 17.811], [3.644, 2.362, 23.191], [4.894, 2.368, 21.607], [4.939, 4.117, 23.562], [4.94, 0.614, 23.562], [4.892, 5.871, 21.606], [6.971, 3.618, 14.044], [5.926, 6.043, 15.979], [8.794, 6.582, 15.641], [3.447, 4.006, 16.949], [7.418, 9.023, 16.226], [9.862, 0.65, 14.949], [9.146, 8.596, 16.171], [3.163, 4.104, 14.067], [3.227, 9.758, 18.845], [8.473, 3.984, 13.263], [2.187, 0.669, 18.566], [8.399, 0.382, 13.827], [0.773, 8.79, 17.825], [1.673, 8.89, 14.767], [3.182, 5.63, 19.29], [4.584, 1.258, 16.891], [1.866, 3.004, 13.617], [6.503, 9.76, 17.561], [9.858, 6.031, 14.161], [0.129, 2.238, 15.93]]}, "structure_after_r2SCAN": {"cell_angstrom": [10.5, 10.5, 29.0], "elements": "O Si O Si O O O Si Si Si Si O O O O O O O Si O O O O O O O O Si Si O O O Si Si Si Si O O O O O Si O Si Si O O Si O O O Si Si Si O O Si O O O O O O O O O O Si Si O O Si O O O Hf Hf O O O O Hf Hf O O Hf O O O Hf Hf O Hf O O O O O O Hf Hf Hf O Hf Hf O O O O O O O O O Hf Hf Hf O O O O Hf Hf O O O Hf O O Hf O Hf Hf O Hf O O O O Hf O O O O Al Al Sc O Al O O O O O Al Al O O O O Al O O Sc", "tags": "00011100100010000111001100100010110000110000111000011111110011111011111012211122112222122111112111222211121111111112222122222211112121212212222211111111111111111111", "positions_angstrom": [[5.39, 8.342, 6.016], [2.246, 3.444, 6.1], [2.34, 6.485, 8.084], [3.598, 8.967, 11.04], [8.914, 5.532, 10.634], [7.4, 10.765, 15.198], [1.194, 2.421, 5.382], [0.856, 8.887, 6.598], [7.753, 4.524, 10.219], [4.861, 2.137, 6.714], [2.404, 6.354, 6.454], [0.125, 1.775, 7.707], [9.771, 9.138, 10.386], [1.341, 10.381, 6.16], [5.27, 7.155, 8.331], [6.27, 3.005, 6.726], [5.158, 4.375, 8.574], [4.094, 3.738, 10.731], [2.021, 1.057, 11.2], [2.188, 6.507, 13.7], [3.773, 2.955, 5.807], [7.704, 4.504, 8.61], [7.375, 1.55, 12.736], [0.687, 3.68, 14.235], [3.962, 6.274, 6.086], [1.108, 8.76, 8.196], [2.582, 8.085, 10.171], [6.443, 4.4, 7.579], [5.823, 9.786, 6.629], [7.312, 9.922, 6.04], [7.778, 0.331, 10.525], [1.628, 7.661, 5.86], [3.613, 5.756, 13.784], [5.131, 4.593, 11.689], [0.986, 2.712, 8.687], [5.941, 8.342, 9.187], [6.418, 5.698, 6.587], [5.719, 9.681, 8.258], [3.244, 0.038, 10.864], [9.053, 9.668, 12.907], [4.353, 1.982, 8.265], [0.433, 1.247, 6.204], [5.031, 0.62, 6.156], [8.786, 10.09, 6.593], [10.276, 9.462, 11.887], [5.106, 8.606, 10.568], [3.324, 8.623, 12.616], [1.553, 7.498, 9.097], [9.752, 8.802, 6.33], [9.444, 0.815, 5.741], [1.853, 4.984, 5.764], [10.112, 4.566, 13.33], [10.459, 5.124, 10.41], [1.986, 8.075, 13.361], [0.72, 0.276, 11.788], [2.442, 2.11, 12.305], [7.281, 1.746, 11.11], [5.919, 2.115, 10.292], [0.121, 3.906, 9.334], [8.699, 10.322, 8.208], [7.512, 8.311, 9.517], [6.382, 5.137, 10.81], [4.298, 5.834, 12.316], [0.582, 6.511, 9.903], [1.66, 1.818, 9.828], [2.088, 3.343, 7.698], [0.405, 4.607, 11.892], [8.437, 9.658, 9.645], [4.821, 3.006, 9.455], [8.184, 3.048, 10.752], [5.812, 3.807, 12.904], [5.295, 6.881, 6.729], [5.709, 0.933, 19.625], [7.51, 0.97, 23.284], [7.182, 9.72, 21.47], [2.15, 7.867, 18.183], [4.248, 2.799, 15.81], [8.751, 0.869, 18.502], [9.951, 0.975, 23.233], [4.654, 9.727, 21.274], [1.003, 0.908, 16.853], [2.058, 4.483, 18.175], [0.82, 4.47, 21.759], [2.26, 4.469, 23.286], [4.701, 7.975, 23.232], [8.656, 6.22, 22.859], [8.709, 4.446, 19.033], [7.51, 4.47, 23.288], [1.933, 2.72, 21.471], [9.76, 2.685, 19.062], [6.997, 1.379, 16.954], [2.559, 2.032, 15.165], [7.665, 4.479, 17.218], [4.163, 7.955, 17.834], [2.26, 0.969, 23.285], [7.224, 5.158, 15.17], [4.435, 6.373, 14.99], [0.617, 0.979, 19.576], [7.182, 2.722, 21.472], [3.405, 6.22, 22.86], [3.406, 9.719, 22.859], [6.07, 4.472, 21.76], [6.878, 7.744, 15.321], [9.873, 6.253, 18.965], [9.78, 9.63, 19.138], [1.932, 9.72, 21.471], [8.978, 6.026, 17.084], [6.1, 5.868, 17.401], [8.813, 7.96, 19.073], [0.7, 4.492, 19.69], [6.621, 2.986, 18.101], [0.826, 7.91, 19.697], [5.513, 4.5, 19.695], [0.69, 8.237, 12.417], [4.977, 6.353, 19.056], [0.819, 0.97, 21.76], [8.656, 2.721, 22.861], [9.951, 4.476, 23.229], [9.905, 2.727, 21.275], [5.88, 8.038, 19.676], [7.511, 7.97, 23.285], [0.82, 7.97, 21.757], [8.656, 9.72, 22.86], [2.26, 7.969, 23.283], [9.904, 9.73, 21.274], [9.904, 6.229, 21.274], [5.003, 9.65, 18.827], [6.259, 2.738, 15.353], [8.67, 2.763, 16.606], [0.337, 9.87, 15.71], [1.932, 6.219, 21.471], [4.838, 2.687, 19.092], [6.07, 7.97, 21.759], [2.806, 2.464, 18.806], [6.069, 0.97, 21.759], [1.022, 6.229, 17.582], [7.183, 6.22, 21.473], [9.951, 7.975, 23.23], [0.496, 3.317, 17.562], [3.405, 2.719, 22.861], [4.655, 2.726, 21.277], [4.7, 4.474, 23.232], [4.701, 0.972, 23.231], [4.654, 6.229, 21.276], [7.105, 3.637, 14.026], [5.95, 6.353, 15.706], [8.79, 6.827, 15.27], [3.857, 4.109, 17.208], [7.391, 9.212, 16.01], [9.924, 0.899, 14.701], [9.127, 8.809, 15.875], [3.421, 4.18, 14.169], [2.97, 10.02, 18.626], [8.761, 3.712, 13.496], [1.959, 0.953, 18.377], [8.412, 0.545, 13.748], [0.566, 9.088, 17.59], [1.713, 8.875, 14.758], [3.014, 6.068, 19.041], [4.85, 1.436, 17.168], [2.22, 2.972, 13.721], [6.561, 9.835, 17.441], [9.902, 6.018, 13.959], [0.103, 2.449, 15.788]]}, "run_times": ["melt and quench of 2 cells with the learned potential PET-MAD, 64 runs (164 atoms): 2,439 to 7,395 s each on 4 vCPUs (AMD EPYC, Intel Xeon).", "r²SCAN relaxation, 128 runs (164 atoms): 96 to 941 s each on 16 vCPUs (AMD EPYC, Intel Xeon).", "HSE06 single point, 4 runs (164 atoms): 360 to 808 s each on 16 vCPUs (AMD EPYC, Intel Xeon)."]}